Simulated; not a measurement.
{"formula": "Ru", "space_group": "P6_3/mmc", "property": "barrier to an atom's migration", "of": {"atom": "Ru", "mechanism": "vacancy", "path": "the easiest"}, "method": {"name": "r²SCAN in a supercell, on paths from nudged elastic bands in the learned potential PET-MAD", "program": "The DFT code, with UPET 0.3.1 and ASE 3.30 for the paths", "known_error": ""}, "notes": ["The barrier is the least energy, above the lowest form of one isolated vacancy, at which the hops that were found join into an endless path. The energy to make the vacancy, its binding to other defects, and zero-point motion are left out.", "The supercell has 48 atoms and repeats every 8.7 Å, with the crystal's lattice held. The vacancy is neutral, since the crystal is a metal.", "The potential's own figures and the size corrections come from structures that the learned potential PET-MAD relaxed and DFT didn't. The potential was trained on r²SCAN.", "Each energy has its own size correction, for the strain between the defect and its periodic copies, which the potential finds in a cell of 288 atoms.", "An element's sites are numbered in the order in which the structure lists them.", "The search follows a limited number of forms and hops, and can miss a lower path.", "Fixed settings of the search for hops, unless a run says otherwise: BFGS relaxes the defect's forms to 0.015 eV/Å or for 150 steps, whichever comes first. Each hop is first relaxed halfway along, in up to 5 of the roomiest ways past the atoms in between. Only hops that may bear on a barrier, and a few more, get a band, by one of those ways. Another way gets one only if its middle lies below that band's top, so a lower way can be missed. A band starts with 5 to 9 images between its ends, and has springs of 1 eV/Å² and the improved tangent. FIRE moves it to 0.3 eV/Å or for 25 steps, and then, with its top image climbing and looser limits for the others, to 0.04 eV/Å or for 80 steps. A band that passes a resting place is split there. A top image that hasn't settled is then moved on its own, by BFGS. A hop is given up if its ends relax to other places, if over 0.12 eV/Å is left on its top image, or if an atom jumps over 2.2 Å between images. In a larger cell BFGS relaxes each form and saddle to 0.01 eV/Å or for 110 steps, with a saddle kept from moving along its unstable mode, or along its band if none is found. It counts as lost there if its fastest atom's distance to one of its 4 nearest neighbours changes by over 0.3 Å. Any band still running 120 minutes into the search is stopped, and so is any relaxation at 180 minutes.", "Fixed settings of the denser bands in PET-MAD: up to 12 hops that still have no saddle, and may decide the easiest path or the barrier that was asked for, get such bands from two starts, and keep the lower. Those have 7 to 35 images between their ends, whatever number the run has set, and springs of 5 eV/Å². FIRE moves them whole for up to 250 steps, and only then do their top images climb, by BFGS. They are given up 220 minutes into the search, and in this potential the search's other two limits on time are 180 minutes longer than usual.", "Fixed settings of DFT's correction of a hop: it takes up to 10 quasi-Newton steps, which start from the potential's force constants and move no atom over 0.2 Å. They end once the next is predicted to change the energy by under 0.02 eV, or 0.06 after the last that is allowed, and that change is added. A saddle whose first forces reach 0.15 eV/Å (rms) is also tested by a step off it, if any step is left.", "The remaining notes are on the crystal's structure and ground state.", "A crystal with this formula and space group has been made, but this one began from another, predicted structure, and needn't have the same arrangement of atoms."], "values": {"barrier_eV": 1.79, "path_crosses_the_crystal": "in the ab plane", "hops_calculated_in_DFT": [{"between": "Ru2 and Ru2", "length_Å": 2.69, "direction": "along a", "saddle_above_the_lowest_form_eV": 1.79}], "neighbours_of_the_moving_atom": {"at_the_limiting_saddle": "4 Ru at 2.36 to 2.56 Å", "nearest_other_atom_there": "Ru at 2.86 Å", "nearest_Ru_there_had_they_not_moved": "2.15 to 2.51 Å", "nearest_Ru_when_it_is_on_its_lattice_site": "12 at 2.68 Å"}, "size_correction_in_the_barrier_eV": 0.01, "by_the_learned_potential_alone": {"barrier_eV": 1.5, "energies_along_the_limiting_hop_without_size_correction_eV": [0.0, 0.49, 1.26, 1.49, 1.27, 0.5, 0.0], "limiting_hop_bows_by_Å": 0.2}}, "structure": {"cell": {"a": 2.688, "c": 8.652}, "sites": [["Ru", "2a", 0, 0, 0], ["Ru", "2c", "1/3", "2/3", 0.25]], "relaxed_in": "r²SCAN", "starting_structure": "a calculated one from the Alexandria database"}, "ground_state": {"method": "r²SCAN", "program": "dft", "energy_above_hull_meV_per_atom": 89, "magnetic_order": "none"}, "notes_on_the_results": {"notes": ["As the potential relaxes it, without DFT, the vacancy is lowest at Ru2. It is 0.19 eV higher at Ru1.", "For the vacancy, DFT's energy is that of a structure which the potential relaxed and DFT didn't, since DFT's forces on it were already small.", "On the potential's vacancy and saddle, r²SCAN found forces of 0.14 eV/Å (rms). Relaxing the saddle in r²SCAN moved atoms by up to 0.04 Å. That took 1 step for the saddle.", "Of 4 candidate hops, the potential has a finished band for 3. The search dropped 1 of the 4 beforehand, for lying over about 5 eV halfway or for sliding to another resting place. With no correction for the cell's size, it has the limiting hop's top at 1.49 eV. The lowest hops that this calculation left to the potential are one from Ru2 to Ru1, of 2.66 Å, with its top at 1.92 eV; one from Ru1 to Ru1, of 2.69 Å along a, at 2.14 eV.", "Joining hops into one network in all three directions takes 2.09 eV, by a calculation that rests partly on structures which only the potential relaxed.", "In the supercell the potential has 1.49 eV for the saddle that limits its own easiest path, and on the same structures, with no atom moved, a second potential, PET-OMat, has 1.85 eV.", "The remaining notes are on the crystal's structure and ground state.", "Another structure of this formula, a measured one (COD 9017842) in space group P6_3/mmc too but with its atoms arranged differently, lies 88 meV per atom below the crystal."]}, "run_times": {"this_property": ["The learned potential PET-MAD, relaxations and nudged elastic bands for a vacancy's hops, then single points of the smaller cell in PET-OMat (47 atoms, at least 3 paths, minima and saddles relaxed again with 287 atoms): 3.9 min on 16 vCPUs (AMD EPYC).", "The learned potential PET-MAD, finite-difference Hessian to precondition DFT's steps, 2 runs (47 atoms): 31 to 32 s each on 4 vCPUs (Intel Xeon).", "r²SCAN single point, 4 runs (47 atoms, 5×5×5 k-mesh): 37 s to 2.0 min each on 16 vCPUs (AMD EPYC), summing to 4.5 min.", "Together these used 2.3 vCPU-hours."]}}